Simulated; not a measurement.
{"formula": "Ga3AlO6", "space_group": "R-3", "property": "barrier to an ion's migration", "of": {"ion": "O", "charge": -2, "mechanism": "vacancy", "path": "the easiest"}, "method": {"name": "r²SCAN in a supercell, on paths from nudged elastic bands in the learned potential PET-MAD", "program": "The DFT code, with UPET 0.3.1 and ASE 3.30 for the paths", "known_error": "For doubly charged ions in crystals without moments we have compared only four barriers with measurements, which plain r²SCAN missed by 0.1 to 0.3 eV, three of them too low."}, "notes": ["The barrier is the least energy, above the lowest form of one isolated vacancy, at which the hops that were found join into an endless path. The energy to make the vacancy, its binding to other defects, and zero-point motion are left out.", "The supercell has 80 atoms and repeats every 9.9 Å, with the crystal's lattice held. The vacancy is made by removing O²⁻, against a uniform background charge, so no polaron goes with it.", "The potential's own figures come from structures that the learned potential PET-MAD relaxed and DFT didn't. The potential was trained on r²SCAN, and has no notion of charge.", "Within one search, any second potential only recalculates the energies, with no atom moved, and its figures aren't given here.", "An element's sites are numbered in the order in which the structure lists them.", "The search follows a limited number of forms and hops, and can miss a lower path.", "Fixed settings of the search for hops, unless a run says otherwise: BFGS relaxes the defect's forms to 0.015 eV/Å or for 150 steps, whichever comes first. Each hop is first relaxed halfway along, in up to 5 of the roomiest ways past the atoms in between. Only hops that may bear on a barrier, and a few more, get a band, by one of those ways. Another way gets one only if its middle lies below that band's top, so a lower way can be missed. A band starts with 5 to 9 images between its ends, and has springs of 1 eV/Å² and the improved tangent. FIRE moves it to 0.3 eV/Å or for 25 steps, and then, with its top image climbing and looser limits for the others, to 0.04 eV/Å or for 80 steps. A band that passes a resting place is split there. A top image that hasn't settled is then moved on its own, by BFGS. A hop is given up if its ends relax to other places, if over 0.12 eV/Å is left on its top image, or if an atom jumps over 2.2 Å between images. In a larger cell BFGS relaxes each form and saddle to 0.01 eV/Å or for 110 steps, with a saddle kept from moving along its band. Any band still running 120 minutes into the search is stopped, and so is any relaxation at 180 minutes.", "Fixed settings of DFT's correction of a hop: it takes up to 10 quasi-Newton steps, which start from the potential's force constants and move no atom over 0.2 Å. They end once the next is predicted to change the energy by under 0.02 eV, or 0.06 after the last that is allowed, and that change is added. A saddle whose first forces reach 0.15 eV/Å (rms) is also tested by a step off it, if any step is left.", "The remaining notes are on the crystal's structure and ground state.", "The gap in r²SCAN is typically 20 to 30% too narrow, by our tests."], "caution": "Some of these results are doubtful; see the notes after them.", "values": {"barrier_eV": 1.34, "path_crosses_the_crystal": "in the ab plane", "hops_calculated_in_DFT": [{"between": "O1 and O1", "length_Å": 2.55, "direction": "along ⟨1 −1 0⟩", "saddle_above_the_lowest_form_eV": 0.93}, {"between": "O2 and O2", "length_Å": 2.65, "direction": "along ⟨1 −1 0⟩", "saddle_above_the_lowest_form_eV": 0.96}, {"between": "O2 and O1", "length_Å": 2.75, "saddle_above_the_lowest_form_eV": 1.34}, {"between": "O1 and O1", "length_Å": 2.86, "saddle_above_the_lowest_form_eV": 1.53}, {"between": "O2 and O1", "length_Å": 2.64, "saddle_above_the_lowest_form_eV": 1.59}, {"between": "O2 and O1", "length_Å": 2.83, "saddle_above_the_lowest_form_eV": 1.62}, {"between": "O2 and O2", "length_Å": 2.8, "saddle_above_the_lowest_form_eV": 1.68}, {"between": "O1 and O1", "length_Å": 2.72, "saddle_above_the_lowest_form_eV": 1.91}, {"between": "O2 and O2", "length_Å": 2.77, "saddle_above_the_lowest_form_eV": 1.98}], "energy_above_the_lowest_form_eV": {"O2": 0.0, "O1": 0.14}, "neighbours_of_the_moving_ion": {"at_the_limiting_saddle": "1 Al at 1.80 Å and 2 Ga at 2.06 to 2.26 Å", "nearest_other_atom_there": "O at 2.51 Å", "nearest_Al_there_had_they_not_moved": "1.69 Å", "nearest_Al_when_it_is_on_its_lattice_site": "1 at 1.98 Å"}, "by_the_learned_potential_alone": {"barrier_without_size_correction_eV": null, "energies_along_the_limiting_hop_without_size_correction_eV": [0.0, 0.34, 1.03, 1.39, 0.98, 0.4, 0.15], "limiting_hop_bows_by_Å": 0.4}}, "structure": {"cell": {"a": 4.929, "c": 26.675}, "sites": [["Ga", "6c", 0, 0, 0.0737], ["Ga", "6c", 0, 0, 0.1784], ["Ga", "6c", 0, 0, 0.3213], ["Al", "6c", 0, 0, 0.4258], ["O", "18f", 0.001, 0.2994, 0.3759], ["O", "18f", 0.0109, 0.6955, 0.1246]], "relaxed_in": "r²SCAN", "starting_structure": "an ordered model of a disordered alloy, made by putting other elements into a structure from the Materials Project or the Crystallography Open Database and relaxing it with the learned potential PET-OMat"}, "ground_state": {"method": "r²SCAN", "program": "dft", "energy_above_hull_meV_per_atom": 21, "magnetic_order": "none"}, "notes_on_the_results": {"notes": ["As the potential relaxes it in this supercell, without DFT, the vacancy is lowest at O2. It is 0.12 eV higher at O1. As DFT relaxed O1, an atom moved 0.8 Å, so its energy may be another form's.", "The barrier isn't corrected for the strain between the defect and its periodic copies, which is often worth 0.1 eV. The potential's correction, from a cell of 320 atoms (14.4 Å), wasn't applied, since the potential misses r²SCAN's energy for a form or saddle here by over 0.2 eV. By a sum over point charges, the charge's interaction with its copies makes the barrier too high by about 0.5 eV divided by the static permittivity, which wasn't calculated.", "On the potential's vacancy and saddle, r²SCAN found forces of 0.12 eV/Å (rms). Relaxing them in r²SCAN moved atoms by up to 0.04 Å. That took 1 step for the vacancy and 1 step for the saddle.", "Of 18 candidate hops, the potential has a finished band for 9. Those with no finished band include one from O2 to O2, of 2.88 Å in the ab plane, whose roughly relaxed middle lies at 2.33 eV.", "Joining hops into one network in all three directions takes 1.68 eV, by a calculation that rests partly on structures which only the potential relaxed.", "The potential's own barrier has no value, since the vacancy's forms shift against each other by 1.40 eV between supercells of 80 and 320 atoms. Taken as they stand, its energies give 1.39 eV in this supercell."]}, "run_times": {"this_property": ["The learned potential PET-MAD, relaxations and nudged elastic bands for a vacancy's hops, then single points of the smaller cell in PET-OMat (79 atoms, at least 9 paths, minima and saddles relaxed again with 319 atoms): 5.9 min on 16 vCPUs (Intel Xeon).", "The learned potential PET-MAD, finite-difference Hessian to precondition DFT's steps, 11 runs (79 atoms): 47 to 66 s each on 4 vCPUs (AMD EPYC), summing to 10 min.", "r²SCAN single point, 28 runs (79 atoms, 1 k-point, charged cell): 14 to 27 s each on 4 vCPUs (AMD EPYC), summing to 8.8 min.", "Together these used 2.8 vCPU-hours."]}}